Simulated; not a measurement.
{"formula": "KAcCu2H6", "space_group": "C2/c", "property": "spin–orbit splittings at the band edges", "method": {"name": "r²SCAN with spin–orbit coupling", "program": "dft", "known_error": "In our tests on 11 semiconductors with no atom heavier than tellurium, r²SCAN's split-off energies were typically 5% under the measured ones (in Carrier and Wei, arXiv:cond-mat/0403409), while its gaps are usually too narrow, and its spin splittings have had only one test against measurement (Sakano et al., arXiv:1205.3005)."}, "notes": ["The bands, and so the gap, were made self-consistent with spin–orbit coupling, with no atom moved.", "The crystal has an inversion, which with time reversal keeps every level twofold, so no band's spins are split.", "Coordinates of k are in the reciprocal axes of the conventional cell.", "The remaining notes are on the crystal's structure and ground state.", "The gap in r²SCAN is typically 20 to 30% too narrow, by our tests."], "structure": {"cell": {"a": 8.189, "b": 8.476, "c": 8.666, "beta": 102.3}, "sites": [["K", "4e", 0, 0.0818, 0.25], ["Ac", "4e", 0, 0.5741, 0.25], ["Cu", "8f", 0.2252, 0.3417, 0.0958], ["H", "8f", 0.102, 0.2134, 0.9713], ["H", "8f", 0.1622, 0.4862, 0.5341], ["H", "8f", 0.2531, 0.3227, 0.2793]], "relaxed_in": "r²SCAN", "starting_structure": "a calculated one from the Alexandria database"}, "values": {"r²SCAN_gap_without_the_coupling_eV": 1.46, "r²SCAN_gap_with_the_coupling_eV": 1.46, "valence_top_at": "zone-boundary point k = (0, 1, 0)", "conduction_bottom_at": "zone-boundary point k = (0, 1, 0)", "valence_spin_splitting_meV": 0, "valence_spin_splitting_coefficient_α_eV_Å": 0, "conduction_spin_splitting_meV": 0, "conduction_spin_splitting_coefficient_α_eV_Å": 0}, "ground_state": {"method": "r²SCAN", "program": "dft", "energy_above_hull_meV_per_atom": 33, "magnetic_order": "none"}, "notes_on_the_results": {"notes": ["Without the coupling, neither edge is a threefold level that lies clear of the other bands, so no split-off energy is given."]}, "run_times": {"this_property": ["r²SCAN+SOC single point with band energies (20 atoms, 36 k-points, with a search for the band edges over many further k-points): 4.3 min on 16 vCPUs (Intel Xeon)."]}}